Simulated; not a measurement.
{"formula": "Mg3ZnO4", "space_group": "Cmmm", "property": "elastic stiffness", "method": {"name": "r²SCAN, from the stresses under strains of about 1% with the atoms relaxed, at 0 K", "program": "dft", "known_error": "In our tests of r²SCAN on semiconductors and insulators without moments, the bulk modulus was typically 6% from the measured one (167 crystals), and the shear modulus 4%, mostly too high (57)."}, "notes": ["The constants are the independent ones, in Voigt's notation, with x along a and y in the plane of a and b.", "The first three moduli are a polycrystal's, as Hill's means of Reuss's and Voigt's bounds, and they give the sound speeds and the Debye temperature. The hydrostatic bulk modulus is a single crystal's, in the limit of zero pressure. The minimum conductivity is Cahill's estimate of what vibrations alone would carry in the same solid fully disordered, at high temperature, and isn't the crystal's.", "An elastically stable crystal can still have unstable vibrations.", "The remaining notes are on the crystal's structure and ground state.", "The gap in r²SCAN is typically 20 to 30% too narrow, by our tests."], "values": {"bulk_modulus_GPa": 173, "shear_modulus_GPa": 114, "young_modulus_GPa": 281, "poisson_ratio": 0.23, "elastically_stable": true, "elastic_constants_GPa": {"C11": 338, "C12": 119, "C13": 61.8, "C22": 287, "C23": 113, "C33": 344, "C44": 140, "C55": 84.1, "C66": 139}, "density_g_per_cm3": 4.47, "hydrostatic_bulk_modulus_GPa": 173, "bulk_modulus_bounds_GPa": [173, 173], "shear_modulus_bounds_GPa": [111, 118], "universal_anisotropy_index": 0.3, "bulk_over_shear_modulus": 1.51, "young_moduli_along_x_y_z_GPa": [288, 220, 298], "linear_compressibilities_along_x_y_z_per_TPa": [1.93, 1.93, 1.93], "longitudinal_sound_speed_km_per_s": 8.53, "transverse_sound_speed_km_per_s": 5.06, "mean_sound_speed_km_per_s": 5.6, "debye_temperature_K": 790, "minimum_lattice_thermal_conductivity_W_per_m_K": 2.3}, "structure": {"cell": {"a": 5.965, "b": 8.44, "c": 2.987}, "sites": [["Mg", "2a", 0, 0, 0], ["Mg", "4f", 0.25, 0.25, 0.5], ["Zn", "2b", 0.5, 0, 0], ["O", "4h", 0.2452, 0, 0.5], ["O", "4i", 0, 0.2473, 0]], "relaxed_in": "r²SCAN", "starting_structure": "a calculated one from the Alexandria database"}, "ground_state": {"method": "r²SCAN", "program": "dft", "energy_above_hull_meV_per_atom": 24, "magnetic_order": "none"}, "run_times": {"this_property": ["r²SCAN relaxation in a fixed cell for the elastic constants, 6 runs (8 atoms, 240 k-points): from 9 s to 12 s (both of those: 3 steps) on 4 vCPUs (AMD EPYC), summing to 64 s."]}}